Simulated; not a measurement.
{"formula": "Ba2NiZn6", "space_group": "P-3m1", "property": "plasma frequency and Fermi velocity", "method": {"name": "r²SCAN", "program": "The DFT code and BoltzTraP2 26.3.1", "known_error": "In our tests on 28 metals, its plasma frequencies missed the measured ones by 13% in the median and were mostly too high, most of all in the magnets Fe and FeSn, at 1.7 and 2.6 times the measured."}, "notes": ["BoltzTraP2 interpolated the bands from 321 irreducible k-points. The sums over the Fermi surface are at 300 K, without spin–orbit coupling. The plasma frequency is Drude's, unscreened. All electrons are taken to have one mean free path λ, which isn't calculated. Correlations that make electrons heavier are left out."], "structure": {"cell": {"a": 6.618, "c": 5.574}, "sites": [["Ba", "2d", "1/3", "2/3", 0.1823], ["Ni", "1a", 0, 0, 0], ["Zn", "6i", 0.1422, 0.8578, 0.6826]], "relaxed_in": "r²SCAN", "starting_structure": "a calculated one from the Alexandria database"}, "values": {"plasma_frequency_eV": 3.98, "rms_fermi_velocity_1e5_m_per_s": 5.15, "resistivity_times_mean_free_path_1e-16_ohm_m2": 17.1, "lowest_plasma_frequency_eV": 3.55, "highest_plasma_frequency_eV": 4.71, "resistivity_times_mean_free_path_along_best_axis_1e-16_ohm_m2": 12.6, "resistivity_times_mean_free_path_along_worst_axis_1e-16_ohm_m2": 20.8}, "ground_state": {"method": "r²SCAN", "program": "dft", "energy_above_hull_meV_per_atom": 136, "magnetic_order": "none"}, "notes_on_the_results": {"notes": ["The plasma frequency is 3.55 eV in the ab plane and 4.71 along c, with a root mean square of 3.98. On their own k-mesh, these sums have 0.54 states per eV and atom at the Fermi level.", "The resistivity times λ is 20.8 × 10⁻¹⁶ Ω m² in the ab plane and 12.6 along c, with a harmonic mean of 17.1."]}, "run_times": {"this_property": ["r²SCAN single point with band energies (9 atoms, 243 k-points, bands at 53 k-points): 23 s on 4 vCPUs (Intel Xeon).", "r²SCAN single point with band energies, 4 runs (9 atoms, 243 k-points): from 9 s (bands at 138 k-points) to 27 s (bands at 321 k-points) on 16 vCPUs, summing to 82 s.", "BoltzTraP2, band interpolation and Boltzmann transport, 3 runs (9 atoms): from 3 s (5 bands, 53 irreducible k-points) to 6 s (6 bands, 321 irreducible k-points) on 4 vCPUs (AMD EPYC), summing to 13 s.", "Together these used 24 vCPU-minutes."]}}